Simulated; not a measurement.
{"formula": "Na2Ag(CO3)2", "space_group": "P2_1/c", "property": "relaxed structure and formation energy", "method": {"name": "r²SCAN", "program": "dft", "known_error": "On oxides and halides in our tests, it missed measured formation enthalpies by 0.07 eV per atom and volumes by 1% on average. Its competing phases and elements may have used any of our builds. Put on one zero, their energies agreed within 0.13 meV per atom in nine of ten, but about one magnetic run in fifty ended in another state."}, "notes": ["A learned potential took the relaxation's first steps, and DFT finished it. No distortion of lower symmetry was looked for, except any that an order of spins or orbitals brings, so the crystal may be unstable against one.", "The hull is built from a list of measured and predicted phases of these elements, in the same method. Most of those were relaxed by a learned potential and then loosely by DFT, which in a few left the potential's cell as it was.", "In our tests the cohesive energies of 22 transition metals missed by 0.4 eV per atom on average, and a compound carries its elements' errors in proportion.", "A label such as O1 counts that element's sites, in the structure's order.", "The formation energy is relative to bcc Na, fcc Ag, graphite and O₂ molecules.", "Our list of phases has no other structure of this formula, so none was compared.", "Its gap is called direct or indirect in the zone of the magnetic cell, which is twice as large as the crystal's primitive cell and folds its bands.", "r²SCAN can choose the wrong magnetic order, or give one to a crystal that really has none."], "caution": "Some of these results are doubtful; see the notes after them.", "structure": {"cell": {"a": 5.769, "b": 8.32, "c": 6.314, "beta": 114.29}, "sites": [["Na", "4e", 0.3592, 0.0872, 0.6914], ["Ag", "2a", 0, 0, 0], ["C", "4e", 0.2104, 0.7267, 0.8822], ["O", "4e", 0.0086, 0.2403, 0.1164], ["O", "4e", 0.252, 0.577, 0.8488], ["O", "4e", 0.3779, 0.6669, 0.4143]], "relaxed_in": "r²SCAN", "before_relaxation": {"source": "a guess, made by putting other elements into another crystal's structure, and relaxing or resizing it with learned potentials", "space_group": "P2_1/c", "cell": {"a": 5.822, "b": 8.294, "c": 6.356, "beta": 114.62}, "sites": [["Na", "4e", 0.3605, 0.0851, 0.6957], ["Ag", "2a", 0, 0, 0], ["C", "4e", 0.2086, 0.7282, 0.8764], ["O", "4e", 0.0101, 0.2415, 0.1245], ["O", "4e", 0.255, 0.5789, 0.8438], ["O", "4e", 0.3725, 0.6634, 0.4098]]}}, "values": {"formation_energy_eV_per_atom": -1.459, "energy_above_hull_meV_per_atom": 0, "cohesive_energy_eV_per_atom": 4.85, "band_gap_eV": 0.62, "gap_is_direct": true, "least_direct_gap_eV": 0.62, "density_g_per_cm3": 3.29, "volume_Å3_per_atom": 12.56, "magnetic_order": "antiferromagnetic", "kind_of_order_is_decided_in_this_method": false, "net_moment_μB_per_formula_unit": 0.0, "dimensions_of_bonding": 3, "is_polar": false, "nearest_neighbours_Å": {"C–O": 1.26, "Ag–O": 2.12, "Na–O": 2.36}, "neighbours": {"Na": "6 O at 2.36 to 2.79 Å", "Ag": "6 O (2 at 2.12, 2 at 2.18 and 2 at 2.82 Å) [2 more O at 3.26 Å]", "C": "3 O (1 at 1.26 and 2 at 1.30 Å)", "O1": "1 C at 1.30 Å, 1 Ag at 2.12 Å and 1 Na at 2.36 Å", "O2": "1 C at 1.30 Å, 1 Ag at 2.18 Å and 2 Na at 2.36 and 2.41 Å", "O3": "1 C at 1.26 Å, 3 Na (1 at 2.41, 1 at 2.52 and 1 at 2.79 Å) and 1 Ag at 2.82 Å"}, "shortest_distances_of_other_pairs_Å": {"Ag–C": 2.82, "Na–C": 2.95, "Na–Ag": 3.46, "Na–Na": 3.72}, "lowest_mixture_of_other_formulas": [{"formula": "NaAgCO3", "space_group": "P2_1/c", "share_of_atoms": 0.545, "formation_energy_eV_per_atom": -1.376, "structure_is_from": "our own calculations"}, {"formula": "Na2C2O5", "space_group": "P-1", "share_of_atoms": 0.409, "formation_energy_eV_per_atom": -1.72, "structure_is_from": "our own calculations"}, {"formula": "O2", "space_group": "C2/m", "share_of_atoms": 0.045, "formation_energy_eV_per_atom": -0.028, "structure_is_from": "the Materials Project"}], "energy_above_that_mixture_meV_per_atom": -4}, "notes_on_the_results": {"notes": ["Through its 6 O, Na shares edges with 2 Na, 1 Ag and 1 C, and corners with 4 Na (Na–O–Na 106 to 113°), 4 Ag and 4 C. Through its 6 O, Ag shares edges with 2 Na and 2 C, and corners with 8 Na and 2 C. Through its 3 O, C shares edges with 1 Na and 1 Ag, and corners with 4 Na and 1 Ag.", "The relaxed crystal is itself among the listed phases, one built by analogy with a form of Na₂CuC₂O₆.", "The magnetic order is undecided, since the lowest states are too close to rank with confidence.", "The gap depends on the order: in r²SCAN and on the same k-points, another state, with a net moment of 1.0 μB per formula unit, has a gap that is 0.11 eV narrower.", "Without a U, the gap in r²SCAN of a compound with moments on an open d shell can be several times too narrow."]}, "run_times": {"relaxation_and_ground_state": ["The learned potential PET-MAD, first guess at the structure, which DFT may not use (22 atoms): 20 s on 4 vCPUs (AMD EPYC).", "r²SCAN single point, 2 runs (22 atoms): 12 s (48 k-points, light settings) and 30 s (40 k-points, spin-polarised) on 4 vCPUs (Intel Xeon).", "r²SCAN single point, 14 runs (spin-polarised): from 4 s (22 atoms, 48 k-points, light settings) to 40 s (44 atoms, 72 k-points) on 16 vCPUs, summing to 3.3 min.", "r²SCAN relaxation (22 atoms, 72 k-points, spin-polarised, 7 steps): 10 s on 16 vCPUs (AMD EPYC).", "r²SCAN single point with band energies, 2 runs (44 atoms, 72 k-points, spin-polarised): 19 s (bands at 10 k-points) and 67 s (bands at 88 k-points) on 16 vCPUs.", "Together these used 83 vCPU-minutes."]}}